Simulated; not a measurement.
{"material": "amorphous Hf₇₉Al₁₃Zr₈ oxynitride with 29% N", "family": "amorphous high-κ oxides", "design": {"base": "Hf", "second": "Zr", "second_percent": 8, "third": "Al", "third_percent": 13, "fourth": null, "fourth_percent": 0, "nitrogen": 29}, "nominal_atomic_percent": {"Al": 4.83, "Hf": 29.37, "N": 18.22, "O": 44.61, "Zr": 2.97}, "method": "One cell of this glass, which learned potentials quenched from the melt and DFT then relaxed. One cell's values scatter about the glass's. Springs kept the hot anions from pairing. So fast a quench leaves more disorder than a real glass has, and the composition may really crystallise or unmix. VASP then calculated the cells in r²SCAN+rVV10 at one k-point, without spin. A cell counts as relaxed if no force is over 0.15 eV/Å. A learned potential proposes how the ions follow a strain or a field, and directions in which it slides are pinned. That can leave one cell's modulus a fifth too high. The moduli are Voigt's averages, an upper bound. Neighbours are counted within 1.32 times the cation's usual distance to its three nearest anions, and their means are over the cations. The mean bond length averages each kind of bond's median. The formation energy is from the elements' crystals and molecules, whose runs had their own cutoff and k-meshes, with no correction. The electrons' responses are plain r²SCAN's. The spectrum is of independent electrons on a finer mesh, with the empty bands raised by HSE06's shift. Tauc's line is fitted where α is 30,000 to 200,000 per cm, and no gap is given where it ends well below the cells' lowest transitions. The index is at 633 nm, from ε∞ in a finite field, with that spectrum's dispersion.", "check_against_measurements": {"summary": "Against measurements on dense films and bulk glasses of oxides and oxynitrides, this method's mean error, and its root-mean-square error in a change, were: density 1% low and 5% (45 cases); Young's modulus 18% low and 21% (29 cases); index 1% high and 3% (34 cases); dielectric constant κ 3% low and 37% (76 cases); Tauc gap 13% low and 23% (31 cases, and 1 with no value). Over amorphous materials of all sorts, they were 1% high and 2% for 50 bond lengths, and 1% high and 13% for 53 coordination numbers. No formation energy or thermal conductivity was compared.", "properties": {"density": {"bar": "met", "least_change_taken_as_resolved": "12%"}, "Young's modulus": {"bar": "missed, with an error in a change of 21% (23% among films), against a bar of 11% and 64% for predicting no change", "least_change_taken_as_resolved": "26%"}, "refractive index": {"bar": "missed, with an error in a change of 4.1% among films, against a bar of 3.5% and 19% for predicting no change", "least_change_taken_as_resolved": "7%"}, "dielectric constant κ": {"bar": "missed, with an error in a change of 37% (45% among films), against a bar of 15% and 90% for predicting no change", "least_change_taken_as_resolved": "57%"}, "Tauc gap": {"bar": "missed, with an error in a change of 23%, against a bar of 9% and 39% for predicting no change", "least_change_taken_as_resolved": "26%"}, "mean bond length": {"bar": "missed, with an error in a change of 2.7% among films, against a bar of 2% and 22% for predicting no change", "least_change_taken_as_resolved": "4%"}, "mean coordination number": {"bar": "missed, with an error in a change of 13% (15% among films), against a bar of 10% and 69% for predicting no change", "least_change_taken_as_resolved": "17%"}}}, "atoms_in_the_cell": {"Al": 5, "Hf": 30, "N": 19, "O": 45, "Zr": 3}, "density_g_per_cm3": 8.749, "youngs_modulus_gpa": 170.444, "mean_coordination": 5.737, "mean_bond_length_angstrom": 2.093, "formation_energy_ev_per_atom": -3.036, "static_dielectric_constant": 21.594, "refractive_index": 2.273, "tauc_gap_ev": 3.696, "bulk_modulus_gpa": 141.336, "shear_modulus_gpa": 65.605, "electronic_dielectric_constant": 4.923, "hse06_gap_between_levels_at_gamma_ev": 3.762, "failures": [], "structure_from_the_learned_potential": {"cubic_cell_side_angstrom": 10.851, "positions_angstrom": {"Al": [[3.289, 8.329, 9.224], [8.853, 3.058, 7.403], [3.6, 5.247, 10.106], [1.161, 5.827, 1.115], [2.681, 3.64, 2.045]], "Hf": [[5.99, 4.148, 2.066], [8.326, 7.331, 3.443], [0.88, 4.127, 6.61], [5.855, 10.767, 9.3], [3.722, 3.178, 7.826], [0.348, 8.907, 9.898], [2.578, 0.494, 9.104], [0.454, 2.762, 3.593], [4.48, 9.745, 6.394], [2.705, 6.671, 6.638], [6.769, 4.766, 9.707], [8.581, 4.375, 4.512], [6.283, 1.876, 5.323], [8.228, 1.272, 2.959], [2.33, 9.018, 1.727], [7.814, 9.588, 1.031], [2.792, 0.237, 4.243], [0.149, 1.03, 0.908], [9.062, 4.823, 1.13], [0.577, 0.575, 6.811], [7.994, 1.842, 10.29], [5.46, 7.48, 0.636], [4.004, 4.298, 4.891], [0.858, 3.113, 9.584], [8.252, 10.608, 6.842], [0.619, 6.142, 8.838], [4.517, 7.314, 3.87], [9.806, 7.67, 6.38], [6.65, 6.915, 6.297], [10.374, 9.854, 4.086]], "N": [[6.412, 8.933, 10.275], [0.578, 6.205, 6.602], [2.699, 6.63, 4.622], [4.812, 2.91, 6.163], [1.708, 2.191, 7.796], [2.102, 4.71, 9.035], [10.652, 4.193, 4.922], [7.839, 3.179, 5.901], [4.155, 8.072, 1.98], [7.854, 8.558, 7.171], [10.286, 7.841, 4.385], [1.778, 1.558, 10.492], [1.88, 7.725, 8.308], [8.425, 6.262, 5.447], [2.856, 4.634, 6.517], [7.442, 3.571, 0.542], [7.719, 0.382, 8.785], [10.181, 9.844, 6.169], [6.582, 2.525, 3.298]], "O": [[7.492, 5.289, 2.907], [0.509, 9.929, 0.851], [2.666, 3.08, 3.835], [7.174, 7.757, 1.721], [9.355, 3.224, 2.731], [10.284, 4.047, 8.082], [1.426, 7.26, 2.218], [8.779, 0.649, 0.989], [1.036, 1.245, 4.919], [1.149, 4.71, 2.619], [5.556, 5.465, 0.451], [10.014, 2.156, 10.313], [10.337, 0.899, 2.976], [8.138, 0.501, 4.821], [2.714, 10.731, 6.361], [4.694, 0.91, 4.214], [7.747, 3.257, 8.762], [4.095, 6.973, 9.934], [6.118, 0.073, 6.56], [9.682, 1.491, 7.158], [9.762, 6.166, 2.435], [6.738, 10.768, 2.382], [3.906, 9.275, 4.542], [1.337, 2.375, 1.841], [4.806, 4.292, 9.161], [8.253, 6.04, 10.462], [0.838, 7.091, 10.661], [3.297, 0.055, 2.181], [4.325, 2.9, 1.639], [6.467, 7.885, 4.424], [2.735, 4.939, 0.765], [4.567, 7.786, 6.752], [1.438, 9.737, 3.491], [8.897, 9.303, 2.785], [4.369, 1.398, 8.767], [5.339, 5.717, 5.433], [6.857, 6.268, 8.292], [4.589, 5.255, 3.061], [4.156, 9.709, 8.496], [10.829, 4.708, 0.109], [2.564, 9.399, 10.46], [9.204, 8.986, 10.51], [9.983, 7.614, 8.559], [6.095, 0.965, 0.112], [0.775, 10.425, 8.603]], "Zr": [[7.972, 7.849, 9.167], [0.762, 6.273, 4.0], [5.077, 1.055, 2.164]]}}, "structure_relaxed_by_dft": {"cubic_cell_side_angstrom": 10.861, "positions_angstrom": {"Al": [[3.323, 8.354, 9.23], [8.849, 3.018, 7.439], [3.642, 5.254, 10.103], [1.198, 5.855, 1.126], [2.678, 3.62, 2.003]], "Hf": [[6.005, 4.166, 2.06], [8.331, 7.321, 3.441], [0.791, 4.109, 6.588], [5.858, 10.784, 9.289], [3.677, 3.179, 7.842], [0.323, 8.921, 9.968], [2.565, 0.484, 9.111], [0.451, 2.773, 3.573], [4.459, 9.838, 6.38], [2.974, 6.564, 6.583], [6.771, 4.75, 9.711], [8.584, 4.368, 4.498], [6.337, 1.845, 5.337], [8.245, 1.267, 2.951], [2.316, 9.069, 1.749], [7.809, 9.58, 1.048], [2.77, 0.358, 4.24], [0.121, 1.036, 0.901], [9.075, 4.831, 1.134], [0.571, 0.547, 6.836], [7.99, 1.837, 10.316], [5.466, 7.476, 0.628], [4.044, 4.116, 4.868], [0.84, 3.137, 9.616], [8.272, 10.593, 6.864], [0.785, 6.244, 8.735], [4.471, 7.404, 3.852], [9.809, 7.647, 6.396], [6.611, 6.902, 6.317], [10.371, 9.869, 4.104]], "N": [[6.417, 8.946, 10.299], [0.584, 6.175, 6.58], [2.634, 6.923, 4.673], [4.875, 2.875, 6.209], [1.683, 2.15, 7.864], [2.169, 4.693, 8.972], [10.643, 4.224, 4.86], [7.877, 3.166, 5.909], [4.153, 8.116, 1.954], [7.854, 8.518, 7.176], [10.254, 7.853, 4.394], [1.728, 1.523, 10.505], [2.06, 7.689, 8.169], [8.395, 6.25, 5.432], [2.763, 4.458, 6.338], [7.44, 3.568, 0.549], [7.748, 0.349, 8.809], [10.18, 9.82, 6.188], [6.592, 2.544, 3.318]], "O": [[7.524, 5.297, 2.868], [0.488, 9.933, 0.897], [2.703, 2.854, 3.77], [7.172, 7.751, 1.73], [9.351, 3.216, 2.723], [10.274, 3.97, 8.115], [1.412, 7.304, 2.213], [8.785, 0.634, 0.985], [0.964, 1.29, 4.958], [1.31, 4.752, 2.703], [5.53, 5.447, 0.446], [9.997, 2.204, 10.355], [10.347, 0.913, 2.969], [8.159, 0.487, 4.821], [2.678, 10.799, 6.346], [4.72, 0.929, 4.235], [7.72, 3.226, 8.772], [4.123, 6.987, 9.938], [6.149, 0.077, 6.594], [9.675, 1.453, 7.192], [9.8, 6.14, 2.475], [6.739, 10.804, 2.365], [3.955, 9.373, 4.517], [1.239, 2.492, 1.76], [4.824, 4.295, 9.14], [8.237, 6.047, 10.493], [0.929, 7.112, 10.626], [3.282, 0.101, 2.188], [4.341, 2.928, 1.629], [6.44, 7.771, 4.411], [2.751, 4.939, 0.736], [4.681, 7.928, 6.774], [1.44, 9.811, 3.528], [8.87, 9.326, 2.817], [4.346, 1.423, 8.761], [4.987, 5.784, 5.718], [6.883, 6.248, 8.296], [4.654, 5.274, 3.174], [4.146, 9.76, 8.517], [0.013, 4.732, 0.19], [2.533, 9.39, 10.468], [9.206, 8.983, 10.546], [10.037, 7.624, 8.575], [6.085, 0.976, 0.092], [0.781, 10.358, 8.603]], "Zr": [[7.991, 7.842, 9.181], [0.773, 6.325, 4.038], [5.075, 1.07, 2.172]]}}, "run_times": ["melt and quench on the learned potential PET-MAD-S 1.6 (with VASP's single points, to correct its pressure), 6 runs (97 to 105 atoms): 6,064 to 9,995 s each on 4 vCPUs (AMD EPYC).", "r²SCAN+rVV10 relaxation in VASP, 6 runs (97 to 105 atoms): 287 to 5,844 s each on 16 vCPUs (AMD EPYC, Intel Xeon).", "r²SCAN response to a field in VASP, 4 runs (102 to 105 atoms): 1,076 to 2,363 s each on 16 vCPUs (AMD EPYC, Intel Xeon).", "r²SCAN+rVV10 force constants in VASP, 4 runs (102 to 105 atoms): 569 to 1,011 s each on 16 vCPUs (AMD EPYC, Intel Xeon).", "r²SCAN+rVV10 elastic constants in VASP, 6 runs (97 to 105 atoms): 677 to 1,473 s each on 16 vCPUs (AMD EPYC, Intel Xeon).", "HSE06 levels in VASP, 4 runs (102 to 105 atoms): 155 to 333 s each on 16 vCPUs (AMD EPYC).", "r²SCAN optical spectrum in VASP, 4 runs (102 to 105 atoms): 485 to 986 s each on 16 vCPUs (AMD EPYC, Intel Xeon)."]}